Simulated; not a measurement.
{"formula": "Y2MgIr3Ga4", "space_group": "P-4m2", "property": "relaxed structure and formation energy", "method": {"name": "r²SCAN", "program": "our DFT code", "known_error": "On alloys and other crystals with few anions or none in our tests, it missed measured formation enthalpies by 0.05 eV per atom and volumes by 1.5% on average. Its competing phases and elements may have used any of our builds. Put on one zero, their energies agreed within 0.13 meV per atom in nine of ten, but about one magnetic run in fifty ended in another state."}, "notes": ["A learned potential took the relaxation's first steps, and DFT finished it. No distortion of lower symmetry was looked for, except any that an order of spins or orbitals brings, so the crystal may be unstable against one.", "The values with spin–orbit coupling rest on a further run, with no atom moved. All the others leave it out. In our tests on six compounds, our DFT code and VASP differed by 0.01 eV per atom on average in the coupling's effect on the formation energy.", "The hull is built from a list of measured and predicted phases of these elements, in the same method. Most of those were relaxed by a learned potential and then loosely by DFT, which in a few left the potential's cell as it was.", "In our tests the cohesive energies of 22 transition metals missed by 0.4 eV per atom on average, and a compound carries its elements' errors in proportion.", "The states at the Fermi level are averaged over about 0.1 eV.", "A label such as Ir1 counts that element's sites, in the structure's order.", "The formation energy is relative to hcp Y (ferromagnetic in r²SCAN, unlike the real metal; the moments lower that metal by about 40 meV per Y atom), hcp Mg, fcc Ir and α-Ga.", "Our list of phases has no other structure of this formula, so none was compared."], "structure": {"cell": {"a": 4.019, "c": 11.317}, "sites": [["Y", "2g", 0, 0.5, 0.264], ["Mg", "1a", 0, 0, 0], ["Ir", "1b", 0.5, 0.5, 0], ["Ir", "2g", 0, 0.5, 0.6366], ["Ga", "1c", 0.5, 0.5, 0.5], ["Ga", "1d", 0, 0, 0.5], ["Ga", "2g", 0, 0.5, 0.8558]], "relaxed_in": "r²SCAN", "before_relaxation": {"source": "a calculated one from the Alexandria database", "space_group": "P-4m2", "cell": {"a": 4.033, "c": 11.489}, "sites": [["Y", "2g", 0, 0.5, 0.2636], ["Mg", "1a", 0, 0, 0], ["Ir", "1b", 0.5, 0.5, 0], ["Ir", "2g", 0, 0.5, 0.6374], ["Ga", "1c", 0.5, 0.5, 0.5], ["Ga", "1d", 0, 0, 0.5], ["Ga", "2g", 0, 0.5, 0.8553]]}}, "values": {"formation_energy_eV_per_atom": -0.715, "energy_above_hull_meV_per_atom": 91, "cohesive_energy_eV_per_atom": 4.98, "band_gap_eV": 0.0, "states_at_fermi_level_per_eV_per_atom": 0.51, "unenhanced_sommerfeld_coefficient_mJ_per_K2_per_mol_of_atoms": 1.2, "density_g_per_cm3": 9.61, "volume_Å3_per_atom": 18.28, "magnetic_order": "none", "formation_energy_with_spin_orbit_eV_per_atom": -0.705, "band_gap_with_spin_orbit_eV": 0.0, "states_at_fermi_level_with_spin_orbit_per_eV_per_atom": 0.48, "dimensions_of_bonding": 3, "is_polar": false, "nearest_neighbours_Å": {"Ir–Ga": 2.48, "Mg–Ga": 2.59, "Y–Ir": 3.06}, "neighbours": {"Y": "6 Ir (4 at 3.06 and 2 at 3.60 Å), 8 Ga (4 at 3.15 and 4 at 3.34 Å) and 2 Mg at 3.60 Å", "Mg": "4 Ga at 2.59 Å, 4 Ir at 2.84 Å and 4 Y at 3.60 Å", "Ir1": "4 Ga at 2.59 Å, 4 Mg at 2.84 Å and 4 Y at 3.60 Å", "Ir2": "5 Ga (1 at 2.48 and 4 at 2.54 Å) and 4 Y at 3.06 Å", "Ga1 and Ga2": "4 Ir at 2.54 Å, 4 Ga at 2.84 Å and 4 Y at 3.34 Å [distorted cuboctahedron]", "Ga3": "3 Ir (1 at 2.48 and 2 at 2.59 Å), 2 Mg at 2.59 Å and 4 Y at 3.15 Å"}, "lowest_mixture_of_other_formulas": [{"formula": "Y2Ir3Ga5", "space_group": "Ibam", "share_of_atoms": 0.5, "formation_energy_eV_per_atom": -0.843, "structure_is_from": "Alexandria"}, {"formula": "YIrGa", "space_group": "Pnma", "share_of_atoms": 0.3, "formation_energy_eV_per_atom": -0.944, "structure_is_from": "the Materials Project"}, {"formula": "Mg2IrGa", "space_group": "P6_3/mmc", "share_of_atoms": 0.2, "formation_energy_eV_per_atom": -0.508, "structure_is_from": "Alexandria"}], "energy_above_that_mixture_meV_per_atom": 91}, "notes_on_the_results": {"notes": ["No lower state came from starting with parallel or opposed spins."]}, "run_times": {"relaxation_and_ground_state": ["The learned potential PET-MAD, first guess at the structure, which DFT may not use (10 atoms): 9 s on 4 vCPUs (Intel Xeon).", "Our DFT code, r²SCAN single point, 9 runs (10 atoms): from 13 s (196 k-points, light settings) to 38 s (196 k-points, spin-polarised, light settings) on 4 vCPUs (Intel Xeon), summing to 3.4 min.", "Our DFT code, r²SCAN single point, 3 runs (20 atoms, spin-polarised, light settings): from 18 s (98 k-points) to 59 s (108 k-points) on 16 vCPUs (Intel Xeon), summing to 1.7 min.", "Our DFT code, r²SCAN relaxation (10 atoms, 196 k-points, 6 steps): 38 s on 4 vCPUs (Intel Xeon).", "Our DFT code, r²SCAN single point with band energies (10 atoms, 256 k-points, bands at 115 k-points): 12 s on 16 vCPUs (Intel Xeon).", "Our DFT code, r²SCAN single point with density of states (10 atoms, 147 k-points, 1,176-point k-mesh for the density of states): 34 s on 4 vCPUs (Intel Xeon).", "Our DFT code, r²SCAN+SOC single point with density of states (10 atoms, 147 k-points, 1,176-point k-mesh for the density of states): 28 s on 16 vCPUs (AMD EPYC).", "Together these used 57 vCPU-minutes."]}}